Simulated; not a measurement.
{"formula": "C8H16Br2S2Se", "space_group": "C2/c", "property": "orbital make-up of the electronic states", "method": {"name": "r²SCAN+rVV10, with Löwdin's projections of the states", "program": "our DFT code", "known_error": "In our tests on 61 crystals, our DFT code and VASP agreed within 0.05 eV on a centre and 1 point on a share nine times in ten, but another choice of orbitals often changes a share by 10 to 60% of itself, and typically moves a centre by 0.1 eV, or by 0.3 for an early metal's d and 0.7 for a metal's p."}, "notes": ["Our DFT code projects the states on free atoms' orbitals, made orthogonal by Löwdin's method, and our own script averages over energy, so counts and shares are approximate.", "A shell's centre is the mean energy of the middle 80% of its filled states, over all its element's atoms, and its marks are the means around their 10% and 90% points. Its count includes its share of the bonds, so a formally empty shell has one too.", "Energies are from the valence-band top, and states are counted down to −12 eV, or −17 for C 2p, Se 4p, S 3p and Br 4p. A shell may have gaps between its marks, so its centre is a mean and needn't be a level. Weight in a distant band can pull a mark far out, and the centre too.", "The shares of the highest filled and the lowest empty state are means over any states that are degenerate with them. Those within 0.3 eV can differ, since a flatter band nearby can outweigh that state.", "The rest of the states lies in shells that aren't named, such as most elements' outer s, or in no orbital, as between the atoms.", "These states are calculated without spin–orbit coupling, which would split Br 4p and Se 4p.", "The remaining notes are on the crystal's structure and ground state.", "In a crystal of molecules, the gap in r²SCAN+rVV10 was typically 35 to 45% narrower than by G₀W₀ in our tests."], "structure": {"cell": {"a": 15.807, "b": 9.274, "c": 9.285, "beta": 113.02}, "sites": [["C", "8f", 0.083, 0.3948, 0.1556], ["C", "8f", 0.1155, 0.3355, 0.0336], ["C", "8f", 0.1515, 0.3405, 0.3128], ["C", "8f", 0.1637, 0.1789, 0.2958], ["H", "8f", 0.0142, 0.3532, 0.1319], ["H", "8f", 0.0637, 0.3343, 0.9146], ["H", "8f", 0.0798, 0.5126, 0.1507], ["H", "8f", 0.1117, 0.1144, 0.3162], ["H", "8f", 0.1284, 0.3588, 0.4078], ["H", "8f", 0.1775, 0.3894, 0.0355], ["H", "8f", 0.2172, 0.3954, 0.342], ["H", "8f", 0.2318, 0.1399, 0.3703], ["Se", "4a", 0, 0, 0], ["S", "8f", 0.149, 0.1491, 0.0916], ["Br", "8f", 0.1108, 0.1911, 0.6773]], "relaxed_in": "r²SCAN+rVV10", "starting_structure": "a measured one from the Crystallography Open Database"}, "values": {"filled_shells": {"C 2p": {"electrons_per_atom": 3.2, "centre_eV": null, "lower_mark_eV": null, "upper_mark_eV": -3.1}, "H 1s": {"electrons_per_atom": 0.7, "centre_eV": -5.53, "lower_mark_eV": -9.8, "upper_mark_eV": -2.9}, "Se 4p": {"electrons_per_atom": 3.8, "centre_eV": null, "lower_mark_eV": null, "upper_mark_eV": -0.1}, "S 3p": {"electrons_per_atom": 3.9, "centre_eV": null, "lower_mark_eV": null, "upper_mark_eV": -0.6}, "Br 4p": {"electrons_per_atom": 5.4, "centre_eV": -1.66, "lower_mark_eV": -3.9, "upper_mark_eV": -0.8}}, "shares_within_0.3_eV_of_the_valence_band_top_percent": {"Se 4p": 57, "Br 4p": 32, "S 3p": 4, "C 2p": 3, "H 1s": 1, "the rest": 2}, "shares_within_0.3_eV_of_the_conduction_band_bottom_percent": {"Se 4p": 48, "S 3p": 21, "Br 4p": 20, "H 1s": 2, "C 2p": 1, "the rest": 8}, "shares_of_the_highest_filled_state_percent": {"Se 4p": 62, "Br 4p": 30, "C 2p": 4, "S 3p": 2, "the rest": 2}, "shares_of_the_lowest_empty_state_percent": {"Se 4p": 48, "Br 4p": 20, "S 3p": 20, "H 1s": 2, "C 2p": 2, "the rest": 9}}, "ground_state": {"method": "r²SCAN+rVV10", "program": "our DFT code", "energy_above_hull_meV_per_atom": 35, "magnetic_order": "none"}, "notes_on_the_results": {"notes": ["Part of C 2p lies far down, among the s bands, which pull its lower mark down to −9.9 eV, and can pull its centre too, which comes out at −5.35 eV, so neither is given as a value.", "Part of Se 4p lies far down, among the s bands, which pull its lower mark down to −6.9 eV, and can pull its centre too, which comes out at −2.52 eV, so neither is given as a value.", "Part of S 3p lies far down, among the s bands, which pull its lower mark down to −8.9 eV, and can pull its centre too, which comes out at −3.56 eV, so neither is given as a value."]}, "run_times": {"this_property": ["Our DFT code, r²SCAN+rVV10 single point with density of states (58 atoms, 48 k-points, 7×7×7 k-mesh for the density of states): 71 s on 16 vCPUs (AMD EPYC)."]}}